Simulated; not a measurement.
{"material": "amorphous B₆₂La₂₄Si₇Ti₇ oxide", "nominal_atomic_percent": {"B": 24.12, "La": 9.34, "O": 61.09, "Si": 2.72, "Ti": 2.72}, "how_its_cells_were_made": "The learned potential PET-MAD-S 1.6 cooled 6 melts of about 102 atoms (starting temperature 3100 to 3700 K) at 84 to 100 K/ps, with its pressure corrected to DFT's, to 45% of their starting temperature, and then to 300 K in a few ps. VASP, in r²SCAN+rVV10 without spin, then relaxed each glass's atoms and volume at 0 K. Springs kept the hot anions from pairing. So fast a quench leaves more disorder than a real glass has, and the composition may really crystallise or unmix.", "cell": "Number 1 of 6. One cell's values scatter about the glass's.", "atoms_in_the_cell": {"B": 25, "La": 9, "O": 63, "Si": 3, "Ti": 3}, "structure": {"method": "A learned potential's quench, last relaxed in r²SCAN+rVV10 by our DFT code.", "cubic_cell_side_angstrom": 11.028, "positions_angstrom": {"B": [[1.7, 1.22, 4.55], [2.98, 10.02, 7.59], [2.76, 4.39, 7.81], [5.16, 4.57, 7.76], [10.21, 1.72, 7.14], [7.81, 9.25, 3.06], [4.1, 3.34, 10.9], [4.91, 4.66, 4.05], [6.96, 0.69, 8.74], [9.86, 7.54, 3.81], [3.4, 3.72, 2.16], [9.04, 6.41, 5.94], [4.67, 10.47, 3.25], [6.14, 6.59, 8.59], [5.12, 10.06, 8.91], [8.12, 1.1, 5.69], [2.87, 10.06, 4.85], [9.47, 3.11, 3.2], [7.15, 5.41, 1.39], [7.86, 7.73, 0.86], [0.59, 10.53, 0.18], [1.06, 7.2, 2.64], [7.0, 10.11, 5.22], [5.69, 8.71, 1.75], [9.84, 3.42, 9.32]], "La": [[0.68, 6.9, 7.12], [1.2, 5.33, 10.73], [7.84, 3.77, 6.95], [6.69, 2.04, 2.74], [4.56, 1.54, 6.26], [8.81, 10.8, 0.06], [5.05, 8.1, 6.01], [1.51, 1.8, 8.93], [10.25, 10.75, 3.52]], "O": [[2.7, 7.09, 5.92], [8.59, 3.92, 9.56], [7.05, 4.14, 0.97], [1.9, 9.19, 8.17], [0.74, 6.62, 1.49], [9.47, 5.77, 7.03], [5.19, 3.25, 10.11], [8.62, 8.54, 0.2], [8.42, 3.87, 3.77], [7.86, 5.91, 5.29], [7.64, 6.41, 0.6], [6.43, 7.5, 7.67], [2.85, 3.54, 10.44], [10.65, 3.75, 3.02], [2.79, 3.1, 7.4], [4.76, 5.84, 4.78], [4.92, 0.68, 3.67], [5.46, 3.52, 7.0], [3.77, 4.59, 3.18], [10.9, 3.51, 10.13], [6.88, 5.7, 2.73], [7.01, 1.81, 5.52], [5.56, 6.8, 9.81], [0.01, 10.48, 1.42], [8.24, 10.8, 5.35], [9.14, 1.85, 2.88], [3.07, 9.69, 6.12], [7.14, 2.05, 8.62], [7.26, 1.63, 0.34], [5.97, 10.31, 6.03], [3.15, 7.74, 10.13], [0.22, 7.85, 3.54], [0.07, 0.34, 10.28], [2.07, 3.48, 2.07], [0.19, 0.91, 7.17], [6.9, 9.15, 4.23], [2.66, 2.15, 4.65], [9.08, 8.67, 3.35], [9.24, 1.8, 6.13], [1.6, 5.05, 8.16], [7.03, 8.35, 1.98], [2.98, 0.36, 7.8], [1.46, 4.9, 4.81], [8.01, 10.55, 2.53], [4.94, 7.83, 1.04], [10.02, 2.81, 8.04], [5.69, 3.63, 4.19], [0.46, 1.71, 4.26], [4.27, 9.38, 8.07], [1.62, 9.65, 10.86], [5.34, 9.47, 10.13], [5.62, 0.26, 8.59], [3.8, 9.61, 3.93], [5.26, 9.93, 2.13], [2.4, 7.13, 3.08], [1.82, 10.87, 4.48], [7.95, 10.87, 8.99], [6.3, 5.22, 8.28], [4.34, 3.25, 1.29], [9.78, 7.41, 5.36], [0.68, 7.4, 9.48], [3.94, 5.15, 7.94], [9.4, 6.3, 3.23]], "Si": [[4.71, 7.99, 10.47], [8.13, 5.48, 3.73], [1.79, 8.56, 9.68]], "Ti": [[1.24, 3.43, 3.75], [2.84, 6.09, 4.46], [7.03, 3.04, 10.35]]}}, "density": {"method": "The volume that VASP's r²SCAN+rVV10 gave after the learned potential's quench.", "known_error": "It was 4% from the measured density (root mean square) in 45 oxide glasses and dense films.", "g_per_cm3": 3.41}, "thermal_conductivity": {"method": "Calculated by the harmonic theory of Allen and Feldman, in r²SCAN+rVV10 without spin, by our plane-wave PAW DFT code. That relaxed the cell's atoms again at its volume, to 0.003 eV/Å, and found its force constants by perturbation theory, at 500 eV and Γ. They were interpolated to 4×4×4 wavevectors, with the long-ranged forces of the Born charges. A mode's diffusivity sums its couplings to the others by the heat flux, and we gave that sum's delta function a Gaussian's standard deviation of 1.5 meV, which is four spacings of the lower half of the modes. The modes have Bose–Einstein statistics, and the structure is frozen at every temperature. Anharmonicity, the long free paths of sound waves, any electrons' heat and a film's interfaces are left out.", "known_error": "It usually reads low, and it failed its check on films. For about 55 bulk oxide glasses at room temperature, it gave a median 0.8 of the measured value, and 0.65 to 1.1 for eight in ten. About a quarter of those were measured as diffusivities, which we multiplied by our own heat capacities. For 19 oxide and nitride films the median was 0.8 too, but that range was 0.5 to 1.6, and it predicted the changes between one laboratory's films no better than assuming none. In–Zn and In–Ga–Zn oxides read 0.45 to 0.75, and no oxide of Hf or Zr could be checked. Other temperatures are nearly unchecked, and the cold values can be much lower still, as Si₃N₄'s was at 100 K.", "cautions": ["Some of these results are doubtful; see the notes after them."], "at_300_k_w_per_m_k": 0.503, "along_x_y_and_z_at_300_k_w_per_m_k": [0.501, 0.537, 0.47], "by_temperature_w_per_m_k": {"100 K": 0.298, "150 K": 0.376, "200 K": 0.43, "250 K": 0.47, "300 K": 0.503, "400 K": 0.551, "500 K": 0.586, "600 K": 0.612}, "notes_on_the_results": {"cautions": ["In this cell, some interpolated modes away from Γ are imaginary, and are left out."]}}, "dielectric_response": {"method": "Perturbation theory in r²SCAN+rVV10 by our DFT code, on a shifted 2×2×2 mesh, with the ions' part from the harmonic modes at Γ. One soft mode can dominate that part in a cell.", "known_error": "These weren't themselves checked against measurements. In 356 oxide cells both constants were a median 2% above those of a method in VASP, whose static constant erred by about 25% against measured oxides. That one was 1.6 to 1.8 times too high for five of nine films with much La or Zr, and only 0.4 to 0.6 of the four highest measured constants, those of Nb₂O₅, SrTa₂O₆, LaLuO₃ and a bismuth borate.", "electronic_dielectric_constant": 2.89, "static_dielectric_constant": 9.84, "mean_born_charges_e": {"B": 2.29, "La": 4.01, "O": -1.82, "Si": 3.26, "Ti": 3.93}}, "run_times": ["r²SCAN+rVV10 relaxation, perturbation theory with a field and Allen–Feldman sums in our DFT code (103 atoms): 514 s on 16 vCPUs (AMD EPYC)."]}